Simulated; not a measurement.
{"formula": "AgZn8Ga2", "space_group": "C2/m", "property": "plasma frequency and Fermi velocity", "method": {"name": "r²SCAN", "program": "The DFT code and BoltzTraP2 26.3.1", "known_error": "In our tests on 28 metals, its plasma frequencies missed the measured ones by 13% in the median and were mostly too high, most of all in the magnets Fe and FeSn, at 1.7 and 2.6 times the measured."}, "notes": ["BoltzTraP2 interpolated the bands from 2478 irreducible k-points. The sums over the Fermi surface are at 300 K, without spin–orbit coupling. The plasma frequency is Drude's, unscreened. All electrons are taken to have one mean free path λ, which isn't calculated. Correlations that make electrons heavier are left out."], "structure": {"cell": {"a": 6.674, "b": 12.562, "c": 4.42, "beta": 107.24}, "sites": [["Ag", "2a", 0, 0, 0], ["Zn", "4g", 0, 0.2121, 0], ["Zn", "4i", 0.4051, 0, 0.2111], ["Zn", "8j", 0.2081, 0.1073, 0.6555], ["Ga", "4h", 0, 0.3011, 0.5]], "relaxed_in": "r²SCAN", "starting_structure": "a calculated one from the Alexandria database"}, "values": {"plasma_frequency_eV": 5.81, "rms_fermi_velocity_1e5_m_per_s": 9.8, "resistivity_times_mean_free_path_1e-16_ohm_m2": 15.5, "lowest_plasma_frequency_eV": 4.85, "highest_plasma_frequency_eV": 7.03, "resistivity_times_mean_free_path_along_best_axis_1e-16_ohm_m2": 11.2, "resistivity_times_mean_free_path_along_worst_axis_1e-16_ohm_m2": 20.9}, "ground_state": {"method": "r²SCAN", "program": "dft", "energy_above_hull_meV_per_atom": 114, "magnetic_order": "none"}, "notes_on_the_results": {"notes": ["The plasma frequency is 7.03 eV along b, 5.32 at 16° from the normal to the bc plane and 4.85 at 16° from c, with a root mean square of 5.81. On their own k-mesh, these sums have 0.22 states per eV and atom at the Fermi level.", "The resistivity times λ is 11.2 × 10⁻¹⁶ Ω m² along b, 17.5 at 7° from the normal to the bc plane and 20.9 at 7° from c, with a harmonic mean of 15.5."]}, "run_times": {"this_property": ["r²SCAN single point with band energies, 8 runs (11 atoms, 280 k-points): from 21 s (bands at 137 k-points) to 85 s (bands at 1,239 k-points) on 16 vCPUs (Intel Xeon), summing to 5.1 min.", "BoltzTraP2, band interpolation and Boltzmann transport, 4 runs (11 atoms, 6 bands): from 11 s (365 irreducible k-points) to 41 s (2,478 irreducible k-points) on 4 vCPUs (AMD EPYC), summing to 79 s.", "Together these used 87 vCPU-minutes."]}}